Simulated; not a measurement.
{"film": "Mo", "face": "Mo(111)", "precursor": "MoO2I2", "co_reactants": ["O2"], "about": "A calculated cycle of thermal atomic layer deposition (ALD), in growth on one face of the film itself, so it says nothing of nucleation on another material. Its values are calculated, and use a measurement only where they say so. The precursor and the process may never have been tried, and volatility wasn't calculated. * marks an adsorbed species, (g) a gas and (s) a solid. Formulas show which atoms are joined, and no multiple bonds.", "caveat": "In rev-vdW-DF2's tests of this slab with Cl, CO and an adatom, a finer k-mesh than the energies' moved an energy of adsorption by up to 0.03 eV (1.5%), a wider cell (where the site was the same) by 0.010 eV (0.6%), and more held layers by 0.06 eV (3.7%), where the percentages are of those energies' mean size.", "series": ["Thermal ALD on Mo(111) with O2, in which the metal's precursor changes", "Thermal ALD on Mo(111) from MoO2I2, in which the co-reactant changes", "Thermal ALD from MoO2I2 and O2, in which the film or its face changes"], "conditions": "MoO2I2 at 10 Pa for 2 s, then O2 at 100 Pa for 10 s, each followed by 5 s in vacuum.", "method": {"slab": "The slab was cut from the crystal at rev-vdW-DF2's lattice (a = 3.149 Å), and is 9.7 Å thick, with its lowest 50% of atoms held. In rev-vdW-DF2 its surface energy is 8% above that of the lowest face that was tried, (110).", "dft": "Plane-wave PAW DFT in our DFT code. Each adsorbed fragment and each step was calculated alone on a slab about 11 to 14 Å wide. Learned potentials proposed poses and paths, and rev-vdW-DF2 gave the structures and the adsorbates' harmonic vibrations. r²SCAN+rVV10, optB88-vdW and RPBE are single points on those. optB88-vdW is close kin to rev-vdW-DF2, so their agreement shows little. RPBE has no dispersion, and can leave a molecule unbound on those structures, which acts as a false barrier to its landing, so its kinetics means little for bulky precursors.", "network": "The steps were listed by rule: the loss of each ligand, the scissions of small fragments, chosen transfers of H and of ligands, and the ways to volatile products. A step outside that list may be faster. A metal complex or silane that any of our cycles doses is taken only in the pose in which it lands, even where a step makes it on the face. Some have a form that is lower by 0.2 to about 2 eV, so such a step can be far too slow.", "rates": "Harmonic transition-state theory, on the adsorbates' own modes less a saddle's lowest, with those under 50 cm⁻¹ raised to that, and ideal gases with their full entropy. There's no tunnelling, and equivalent paths count once. Diffusion and a molecule's landing in its adsorbed state are assumed to have no barrier. An atom joins or leaves a solid, with no barrier, as a bare adatom. On a flat face a lone one usually lies well above the solid, so the last ligand may leave more easily at a real step or island. A metal atom can also do so with one of the face's O, as at a kink, and in a further run with one halogen. Either can give etching, which may or may not be real. Where DFT's layers of a compound film's own elements, or of Al or Zn, gather into islands, atoms also pass straight between those and the solids, which can speed etching as well as growth, though a step's values are a lone adatom's. Other atoms first have to leave theirs.", "simulation": "Our own mean-field rate equations, with 15 sites a nm² and nothing fitted to measurements, ran from the clean face for up to 100 cycles. Residues can go on building up for thousands, so even a growth that isn't marked as still changing may later fall, or stop. By-products never return, one with a metal, Si or B but no C or H leaves no faster than its vapour pressure in that functional allows (where it isn't also a reactant, and the calculated solids and 100 Pa of O2 can make it up; RPBE's is often many powers of ten above the others', and can give false etching), and the face keeps its structure. In a cycle, residues stay on top and block the face, and a solid that their chemical potentials favour is only noted. The precursor was also run by itself, on the steps that all its cycles on this face share, and once more with its metal's carbides, nitrides, oxides and phosphides free to grow and one atomic layer of the film within reach. Any carbon of its own can also become graphite, with no barrier, in a third such run, and in no other. In those three its own O, and its N except on a nitride, are crowded as its other fragments are. No other solid has a surface of its own, so the model can miss the growth of an oxide that ends a real window. The cycles ended sooner only where they repeated exactly, or were very slow to integrate. Any others are marked as still changing if their deposit varied by over 5% plus 0.005 atoms a nm² in the last 30, unless they swing. A swing's mean can depend on the time steps. Bare foreign adatoms that are under 1e-20 a site name no solid, unless the face also holds islands of them, or bare carbon chains. A gas whose solids weren't calculated is assumed to have another halide's vapour pressure: MoOI4 takes MoOBr4's. In rev-vdW-DF2 at 300 °C, 37 pairs of one metal's like chlorides, bromides and iodides, of which at least one was under 100 Pa, differed by a mean 0.8 powers of ten (6% of the free energy of vaporisation), and Mo's and Rh's fluorides by up to 4.", "crowding": "A fragment's binding weakens as in DFT's layers of it, or of one with the same two or more atoms other than H, and steeply beyond the densest, which a small cell can make too sharp for a large ligand. Any other, and NH3, is raised by the layer's spreading pressure times its van der Waals footprint, and if it's volatile by at most its binding. Any attraction in DFT's layers is left out, unless single atoms gather into islands. A gas with a calculated vapour pressure counts as volatile above 1e-4 Pa, a sharp switch that can itself start or stop the growth. Only this cycle's own layers lend their curves, so another cycle on this face may crowd the same fragment differently. A molecule that may lie on top of the layer takes almost no room, so one that evaporates slowly can pile up past a layer. A metal complex's saddle is raised as its reactants are, and any other by the mean of its two sides. There are no hydrogen bonds between unlike species, so NH3 and H2O are hindered too much. In 5678 of our rev-vdW-DF2 calculations of a fragment or a saddle in a layer of another, made after this rule was chosen, the mean rise was 0.52 eV, and 0.80 eV by this rule, whose mean error was 0.50 eV (77% of the rises' mean size). 40% of those layers were of O, CO, Cl or F, and 75% on pure metals. A full layer can jam, since a step's products need their whole size in it, which can give a false lack of growth. Growth can be very sensitive to those sizes: making one residue 7% smaller cut one cycle's a hundredfold, and giving fragments that differ only in H their own sizes, in place of one, moved some onsets by over 200 K, in several functionals alike. The model also assumes that H crowds only H, that bare metal atoms crowd only each other, that a co-reactant's own O, N, halogen, Si, B, Al or Zn species crowd only each other (but for O beside a halide or oxide precursor), and that all the rest crowd each other. In DFT's layers those groups do crowd each other. The assumption stands in for a real layer's defects and for reactions on top of it, so the groups' amounts can add up to more than a real face holds. One further run has a single group. MoO and MoOH take MoO2's curve, scaled by their footprints."}, "checks_against_measurements": ["This model missed our pass mark against published processes (70% of each outcome right, and temperatures within 50 K, better than guessing their median and 75% in order). So did an earlier version, whose cases guided its changes. It ran at its own doses, on flat faces, and is fitted to no case, but wasn't built blind to any. Growth counted, self-limited or not, at any temperature that the paper tried, unless one foreign solid stayed favoured. The figures are rev-vdW-DF2's. Its new cases are too few for a pass. Of 6 processes that grew the metal, it grew it in 3, but all of those are just old cases with one more dose. In 6 that grew an oxide or a nitride, it grew no metal, but nothing else either. For 7 precursors, its temperatures of decomposition were a mean 219 K from the published ones (42% of the absolute temperature; +162 K with its sign), or 120 K (23%; +40 K) if their carbon can become graphite, against 85 K for guessing their median. Many of the published ones are only upper bounds, and one is disputed. On the old cases, which are no test of the changes, it grew the metal in 19 of the 24 that did (RPBE in 4, and rev-vdW-DF2 in 2 if every adsorbate crowds every other), and wrongly in 3 of the 11 that didn't. It was off by 78 K (16%; +58 K) in 18 lowest reported temperatures of growth, against 47 K for guessing, and by 267 K (50%; +255 K) in 8 of decomposition, or 126 K (24%; +37 K) with graphite, against 86 K. Temperatures outside 50 to 650 °C count as those ends, and without graphite 9 of the 15 precursors didn't decompose below 650 °C. Most of the processes that grew the metal burn the ligands of Ru, Rh or Ir, and none confirms the model's growth from a chloride, or of a silicide or an aluminide.", "The model also missed our pass mark on published processes for Co, Cu, Ni, Pt, W and four nitrides, with no silicide or aluminide among them. They were listed beforehand, but the model was then changed after runs on closely related cycles, and a few weren't calculated. In rev-vdW-DF2 it grew the metal in 13 of 15 that did (7 if every adsorbate crowds every other, and 4 in RPBE), though two of those were only a Cu precursor's own decomposition. The count stayed at 13 until more of nitrogen's steps were added, which made it 14, but that came after these results had been seen, so the gain is no test. It grew the metal in just 2 of 12 more that had been set aside as poorer tests. It grew a conducting nitride in 2 of 10 that did, and only from 450 °C. Of 28 that gave an oxide, another nitride or nothing, it wrongly grew the conductor in 11 (4 with that crowding), and nothing in 14. With O₂ or O₃ as the only co-reactant, all 12 processes of Co, Cu, Ni and W really gave oxides, but it gave the metal in 7. It was off by a mean 122 K (23% of the absolute temperature; +89 K with its sign) in 11 lowest reported temperatures of growth, most of all on the nitrides, against 79 K for guessing their median. In 11 temperatures of decomposition, many only bounds and none on Cu or Ni, it was off by 264 K (51%; +264 K), or 135 K (26%; +84 K) with graphite, against 66 K. Those figures count as 650 °C the 2 that didn't grow below that, and the 7 that didn't decompose (1 with graphite).", "Against the tabulated enthalpies of 26 whole reactions of 12 precursors (halides, carbonyls and RuO₄), for each molecule of precursor, the mean absolute error was 1.57 eV (47% of the mean size) in rev-vdW-DF2, 1.59 (47%) in r²SCAN+rVV10, 1.94 (57%) in optB88-vdW and 1.76 (52%) in RPBE. Every one was too far uphill in every method, so the methods' spread doesn't show this error. VASP repeated three of them in all but RPBE, and was a further 0.05 to 0.36 eV uphill (2% to 13% of the error). In rev-vdW-DF2, 93 differences between them of over 0.3 eV (5.1 on average) were 15% off, and 95% had the right sign. So rev-vdW-DF2 missed our pass mark (0.5 eV and 15%). For 3 that burn two precursors' ligands, the mean absolute error was 5.53 eV (8.9% of the mean size) in rev-vdW-DF2, 4.46 (7.1%) in r²SCAN+rVV10, 5.67 (9.1%) in optB88-vdW and 4.88 (7.8%) in RPBE. So rev-vdW-DF2 missed our pass mark (the same).", "Against 15 barriers of small molecules on Ru, Rh, Ir and NiAl, derived from measurements (three are those of functionals that match molecular beams, one of them RPBE), the mean absolute error was 0.41 eV (46% of the mean size) in rev-vdW-DF2, 0.50 (55%) in r²SCAN+rVV10, 0.35 (39%) in optB88-vdW and 0.16 (18%) in RPBE. On average rev-vdW-DF2 put the 7 from the gas 0.56 eV (77%) too low, the 5 splittings on the surface 0.29 eV (31%) too low and the 3 recombinations 0.28 eV (22%) too high. In rev-vdW-DF2, 29 differences between them of over 0.2 eV (0.87 on average) were 58% off, and 86% had the right sign. So rev-vdW-DF2 missed our pass mark (0.2 eV and 25%, with differences under 50% off and 85% right in sign). RPBE met it. Trends between faces are barely tested. No measured case had a halogen, a precursor or a large ligand, or was on Mo or a silicide.", "Against 9 binding energies of H, O and small molecules on Ru, Rh and Ir, derived from measurements, the mean absolute error was 0.33 eV (29% of the mean size) in rev-vdW-DF2, 0.49 (43%) in r²SCAN+rVV10, 0.33 (29%) in optB88-vdW and 0.29 (25%) in RPBE. In rev-vdW-DF2, all of them were too strong. RPBE's error is mostly that of NH₃ and two alkanes, which it binds too weakly or not at all. In rev-vdW-DF2, 7 differences between them of over 0.2 eV (0.61 on average) were 25% off, and 100% had the right sign. So rev-vdW-DF2 missed our pass mark (0.2 eV and 25%, with differences under 50% off and 85% right in sign). Trends between faces are barely tested. No measured case had a halogen, a precursor or a large ligand, or was on Mo or a compound."], "this_network": {"fragments": 18, "steps": {"with a saddle": 13, "with no saddle on their lowest proposed path": 1, "dropped, since a fragment of theirs falls apart by itself": 7}, "layers": 4}, "how_steps_are_given": "Each functional's list is the reaction energy and the barrier (electronic, in eV), and log10 of the rate constant per second at 200, 300 and 400 °C. All are for the bare face, and count from reactants that lie apart, so crowding changes them. A rate is the constant times each reactant's coverage, and a landing's is for one site at its dose's pressure. The bonds and the prefactor are rev-vdW-DF2's, and the prefactor goes with the electronic barrier at 300 °C. The lists of fastest steps rank only scissions, chosen transfers and desorption, and not additions or most other reverse steps, which may be faster.", "cycle": {"simulation": "rev-vdW-DF2's at 400 °C", "outcome": "no growth of Mo, with solid MoO2 favoured; the precursor by itself deposits more if its residues can form MoO2", "route": "A closed route for one unit of film, which doesn't run at any useful rate. It's pieced together from the commonest steps in any of that simulation's cycles, with a preference for taking up a co-reactant and for ordinary by-products. On balance this route takes up no O2.", "net": {"reaction": "MoO2I2(g) → Mo(s) + I2(g) + O2(g)", "electronic energy, and free energy at 200, 300 and 400 °C with each gas at 1 bar, in eV": {"rev-vdW-DF2": [5.44, 4.85, 4.74, 4.62], "r²SCAN+rVV10": [5.47, 4.88, 4.77, 4.65], "optB88-vdW": [5.64, 5.05, 4.93, 4.81], "RPBE": [5.62, 5.03, 4.91, 4.8]}, "agreement": "The functionals agree on the sign at 300 °C, where they differ by up to 0.19 eV, or 4% of its mean size.", "by_other_methods": {"about": "Enthalpy at 298 K, partly from measurement. The gases and the solid's free atoms are in each method, in Gaussians, with rev-vdW-DF2's vibrations. The atoms condense by their elements' measured enthalpies of sublimation (CRC Handbook, 2000), and a compound forms from its elements in rev-vdW-DF2. It has no spin–orbit coupling, whose lowering of a heavy atom would put deposition further downhill. No rate or simulation uses it. Against the tabulated enthalpies of 12 reductions of gaseous halides and oxides by H₂, the mean absolute error was 0.46 eV (20% of the mean size) in ωB97M-V, 0.55 (23%) in ωB97M(2) and 0.35 (15%) in CCSD(T). So ωB97M-V missed our pass mark (0.5 eV and 15%). On the 26 reactions by which the slabs' methods were checked, the mean absolute error was 0.72 eV (21% of the mean size) in ωB97M-V, 0.85 (25%) in ωB97M(2) and 0.32 (9.4%) in CCSD(T). On the 3 that burn ligands, the mean absolute error was 1.68 eV (2.7% of the mean size) in ωB97M-V, 1.68 (2.7%) in ωB97M(2) and 0.32 (2.1%) in CCSD(T) (on the 1 that gave a value). No scored case had Rh or Ir.", "enthalpy_at_25_°C_eV": {"CCSD(T)": 4.72, "ωB97M-V": 3.91, "ωB97M(2)": 5.1}}}, "doses": [{"dose": "MoO2I2", "sum": "MoO2I2(g) → Mo(s) + I2(g) + 2 O*", "steps": [{"step": "MoO2I2(g) → MoO2I2*", "rev-vdW-DF2": [-7.29, 0.0, 3.6, 3.6, 3.5], "r²SCAN+rVV10": [-8.03, 0.0, 3.6, 3.6, 3.5], "optB88-vdW": [-7.18, 0.0, 3.6, 3.6, 3.5], "RPBE": [-5.27, 0.0, 3.6, 3.6, 3.5]}, {"step": "MoO2I2* → MoO2* + 2 I*, with no saddle by assumption", "note": "Many starts of MoO2I2* fell apart as they relaxed on the learned potential PET-MAD, so the simulation lets it split and rejoin with no saddle, beside any path that has one. DFT didn't test that.", "reaction_energy_eV": {"rev-vdW-DF2": -0.57, "r²SCAN+rVV10": -0.66, "optB88-vdW": -0.58, "RPBE": -0.61}}, {"step": "MoO2* → MoO* + O*", "rev-vdW-DF2": [0.47, 1.13, 1.3, 3.4, 4.8], "r²SCAN+rVV10": [0.54, 1.25, 0.0, 2.3, 3.9], "optB88-vdW": [0.49, 1.12, 1.4, 3.5, 4.9], "RPBE": [0.42, 0.93, 3.4, 5.1, 6.3], "bonds_at_the_saddle": "Mo–O 2.90 Å", "log10_prefactor": 13.3}, {"step": "MoO* → Mo(s) + O*, as at a kink, with no saddle by assumption", "reaction_energy_eV": {"rev-vdW-DF2": -0.01, "r²SCAN+rVV10": -0.02, "optB88-vdW": 0.01, "RPBE": 0.3}}, {"step": "2 I* → I2(g)", "note": "No minimum was found for I2*, whose pieces stand for it.", "rev-vdW-DF2": [5.34, 5.34, -40.7, -31.0, -24.1], "r²SCAN+rVV10": [5.93, 5.93, -47.1, -36.2, -28.6], "optB88-vdW": [5.34, 5.34, -40.8, -31.0, -24.2], "RPBE": [4.43, 4.43, -31.1, -23.0, -17.4], "log10_prefactor": 15.9}]}, {"dose": "O2", "sum": "2 O* → O2(g)", "steps": [{"step": "2 O* → O2(g)", "note": "No minimum was found for O2*, whose pieces stand for it.", "rev-vdW-DF2": [7.51, 7.51, -62.7, -48.8, -39.1], "r²SCAN+rVV10": [7.72, 7.72, -64.9, -50.7, -40.7], "optB88-vdW": [7.55, 7.55, -63.1, -49.2, -39.4], "RPBE": [6.36, 6.36, -50.4, -38.7, -30.5], "log10_prefactor": 17.2}]}]}, "competing_reactions": {"fastest_steps_of_each_reactant_and_ligand": {"MoO2I2*": [{"step": "MoO2I2* → MoO2* + 2 I*, with no saddle by assumption", "values": "as above"}, {"step": "MoO2I2* → MoO2I* + I*", "rev-vdW-DF2": [-0.15, 0.49, 7.0, 7.9, 8.6], "r²SCAN+rVV10": [-0.19, 0.58, 6.1, 7.1, 7.9], "optB88-vdW": [-0.16, 0.53, 6.6, 7.6, 8.3], "RPBE": [-0.24, 0.5, 6.9, 7.8, 8.5], "bonds_at_the_saddle": "Mo–I 4.34 Å", "log10_prefactor": 12.2}, {"step": "MoO2I2* → MoOI2* + O*", "rev-vdW-DF2": [0.14, 0.62, 6.5, 7.7, 8.5], "r²SCAN+rVV10": [0.14, 0.7, 5.6, 6.9, 7.9], "optB88-vdW": [0.2, 0.64, 6.3, 7.5, 8.3], "RPBE": [0.33, 0.5, 7.8, 8.7, 9.4], "bonds_at_the_saddle": "Mo–O 2.89 Å", "log10_prefactor": 13.1}, {"step": "MoO2I2* → MoO2I2(g)", "rev-vdW-DF2": [7.29, 7.29, -58.4, -45.0, -35.6], "r²SCAN+rVV10": [8.03, 8.03, -66.3, -51.6, -41.2], "optB88-vdW": [7.18, 7.18, -57.2, -44.1, -34.8], "RPBE": [5.27, 5.27, -36.9, -27.3, -20.5], "log10_prefactor": 19.1}]}, "the_precursor_alone": {"about": "One dose and purge of the precursor on the clean face at 400 °C, in rev-vdW-DF2's simulation.", "gases_given_off_less_taken_up_per_nm2": {"MoO2I2(g)": -9.2, "I2(g)": 9.1, "I(g)": 0.12}, "left_on_each_nm2": {"MoO2*": 6.5, "O*": 3.6, "Mo*": 0.97, "MoO3*": 0.62}, "doubt": "For its gases to leave at 400 °C, the model's crowding has to weaken their binding: I2's by at least 3.1 eV. On a real face they may stay, or react in another way.", "one_of_its_routes": "MoO2I2(g) → MoO2* + I2(g)", "steps": [{"step": "MoO2I2(g) → MoO2I2*", "values": "as above"}, {"step": "MoO2I2* → MoO2I* + I*", "values": "as above"}, {"step": "MoO2I* → MoO2* + I*", "note": "Its lowest proposed path had no saddle. Any further barrier is the height of a pose on that path over the lowest one.", "rev-vdW-DF2": [-0.42, 0.0, 13.0, 13.1, 13.1], "r²SCAN+rVV10": [-0.47, 0.0, 13.0, 13.1, 13.1], "optB88-vdW": [-0.42, 0.0, 13.0, 13.1, 13.1], "RPBE": [-0.37, 0.0, 13.0, 13.1, 13.1], "log10_prefactor": 13.1}, {"step": "2 I* → I2(g)", "values": "as above"}]}, "by_thermodynamics": {"about": "Each reactant's most favourable overall reaction by itself or with the film, whatever its rate, among the calculated solids and this network's gases, by rev-vdW-DF2's free energy at 300 °C.", "MoO2I2": {"reaction": "Mo(s) + MoO2I2(g) → MoI2(s) + MoO2(s)", "electronic energy, and free energy at 200, 300 and 400 °C with each gas at 1 bar, in eV": {"rev-vdW-DF2": [-2.69, -1.48, -1.24, -1.01], "r²SCAN+rVV10": [-3.13, -1.92, -1.68, -1.45], "optB88-vdW": [-2.95, -1.74, -1.5, -1.27], "RPBE": [-0.73, 0.47, 0.71, 0.95]}, "agreement": "The functionals disagree on the sign at 300 °C, where they differ by up to 2.39 eV, or 186% of its mean size."}, "O2": {"reaction": "Mo(s) + O2(g) → MoO2(s)", "electronic energy, and free energy at 200, 300 and 400 °C with each gas at 1 bar, in eV": {"rev-vdW-DF2": [-6.27, -5.32, -5.13, -4.94], "r²SCAN+rVV10": [-6.48, -5.53, -5.34, -5.15], "optB88-vdW": [-6.56, -5.61, -5.42, -5.23], "RPBE": [-5.19, -4.23, -4.04, -3.86]}, "agreement": "The functionals agree on the sign at 300 °C, where they differ by up to 1.38 eV, or 28% of its mean size."}}, "decomposition_in_the_gas": {"method": "Single points in Gaussian bases in our DFT code, on PBE0-D3(BJ) structures, for the single steps that a search with the learned potential OrbMol-v2 found likeliest. Saddles have transition-state theory's rates, and bonds that break without one a ceiling, from rejoining at every collision. The rates are for 10 Pa of the vapour in 100 Pa of N2, and are forward ones alone, so less is lost where the products rejoin. Surfaces, chains and routes of several steps aren't counted, and can be far faster. Against 5 measured rates of silanes' and aluminium alkyls' eliminations at high pressure, the rates were off by a mean factor of 18.1 in ωB97M-V, 19.8 in PBE0-D3(BJ) and 86.0 in r²SCAN-D4. As free-energy barriers, in ωB97M-V, 8 differences between them of over 0.2 eV (0.68 on average) were 29% off, and 100% had the right sign. So ωB97M-V missed our pass mark (tenfold, with differences under 50% off and 85% right in sign). No transition metal's rate was checked, nor the slowing at low pressure. These rates aren't in the simulation.", "MoO2I2": {"fastest_at_400_°C": "MoO2I2 → MoO2I + I", "log10 of a ceiling on the calculated channels' forward rate per second at 200, 300 and 400 °C": {"ωB97M-V": [-12.8, -8.4, -5.3], "PBE0-D3(BJ)": [-15.4, -10.5, -7.0], "r²SCAN-D4": [-16.6, -11.4, -7.8], "ωB97M(2)": [-16.1, -11.0, -7.5], "CCSD(T)": [-15.3, -10.3, -6.9]}}, "O2": {"fastest_at_400_°C": "O2 → 2 O", "log10 of a ceiling on the calculated channels' forward rate per second at 200, 300 and 400 °C": {"ωB97M-V": [-48.3, -38.7, -32.0], "PBE0-D3(BJ)": [-49.1, -39.4, -32.5], "r²SCAN-D4": [-51.4, -41.2, -34.1], "ωB97M(2)": [-47.9, -38.4, -31.7], "CCSD(T)": [-45.8, -36.6, -30.2]}}}}, "simulated_growth": {"about": "Simulated every 25 °C. Growth is the metal's atoms a nm² in the last cycle, and counts from 0.15. It's unlimited, as in chemical vapour deposition, if it's over 30 or if a dose of the precursor by itself still deposits over a quarter as much after 200 to 1,900 s of it, on the shared steps, which lack any traps or routes that this cycle's add. That deposit may then still be changing, by tenfold or more. What one reactant deposits otherwise is named at about that share, and etching is a net loss of the metal. Such rates assume an endless supply of gas. Self-limited growth needn't be saturated, since the cycle may clear the residues that stop a reactant by itself. A window is where growth is self-limited, the metal's share of the deposit is within 9 at.% of the film's, the precursor doesn't go on depositing with its residues, and no foreign solid is named. One is named only if it's favoured at the end of every dose (in unlimited growth, of the precursor's), among the elements and the incomplete set of compounds, nearly all binary, that were calculated. The face also has to hold over one atom a nm² of each of its foreign elements, even if only in whole ligands, so a solid may be favoured within a window too. Of several, the one that gains most for each of its atoms is named, though another may be more stable. Where the cycles swing, and no solid passes that test in all of them, one that passes it in over half of them is named. All four functionals put every checked deposition from a halide, a carbonyl or RuO4 too far uphill, by about half of its enthalpy's mean size, so a lack of growth, or etching, may be false even where they agree.", "doubt": "MoO2 or MoO2I or MoO3 leaves as fast as its vapour pressure in the model allows at 550 and 625 to 650 °C in rev-vdW-DF2; 550 to 650 °C in optB88-vdW; 350 to 375 and 625 to 650 °C in RPBE. That rate is an upper bound, and the pressure can be several powers of ten off, so any etching, onset or end of growth there is unsure. In rev-vdW-DF2 MoO2I2's dose is over 10,000 times its vapour pressure at 50 to 75 °C, so it would probably just condense there. The model doesn't let it, so any growth there may be false. Up to 400 °C the film is etched as MoO3 in only some functionals (350 to 400 °C in RPBE), so that may be their error. At 350 °C that gas's vapour pressure is about 1e-16 Pa in rev-vdW-DF2, 1e-20 Pa in r²SCAN+rVV10, 1e-17 Pa in optB88-vdW and 1e-5 Pa in RPBE. In rev-vdW-DF2 at 325 to 650 °C the cycles leave over 1.5 units of adsorbed oxide on each nm². Its crowding is from DFT's layers, which from 5 or 6 units a nm² are two storeys of linked oxide, so a real face may go on oxidising. Those curves are unsure among O*, and any oxyhalides keep their footprints. Near or below the simulated amounts of O*, DFT's layers rebuild the face or react, so their saturation is unsure, and a real face may go on reacting.", "rev-vdW-DF2": {"outcomes": {"50 to 225 °C": "no growth of Mo, with solid MoO2 favoured", "250 to 625 °C": "no growth of Mo, with solid MoO2 favoured; the precursor by itself deposits more if its residues can form MoO2", "650 °C": "etching, with solid MoO2 favoured; the precursor by itself deposits more if its residues can form MoO2"}, "°C": [100, 150, 200, 250, 300, 350, 400], "Mo in a cycle": [0, 0, 0, 0, 0, 0, 0.0078], "Mo from the precursor alone": [0, 0, 0.01, 0, 0, 0, 0], "the same if its residues can form solids": [0, 0, 0.016, 0.87, 4.8, 34, 220], "still_changing_in_the_last_cycle": "425 °C", "at_400_°C_where_the_cycles_give_no_growth": {"left_on_each_nm2": {"O*": 11, "MoO2*": 6.2, "Mo*": 0.97}, "most_limiting_step": "None was confirmed. Making MoO2* → MoO* + O* ten times faster both ways raises the growth a few cycles later from 0.0076 to 0.042, the most of 2 tried that pile up no residue, but that gain fades. Over the last 20 of 200 more cycles the mean growth is 0.00011 with that haste, and 0.0036 without. No other step was followed so long."}}, "r²SCAN+rVV10": {"outcomes": {"50 to 275 °C": "no growth of Mo, with solid MoO2 favoured", "300 to 450 °C": "no growth of Mo, with solid MoO2 favoured; the precursor by itself deposits more if its residues can form MoO2", "475 to 650 °C": "no growth of Mo, with solid MoO2 favoured"}, "°C": [100, 150, 200, 250, 300, 350, 400], "Mo in a cycle": [0, 0, 0, 0, 0, 0, 0], "Mo from the precursor alone": [0, 0, 0, 0.017, 0, 0, 0], "the same if its residues can form solids": [0, 0, 0, 0.008, 1.2, 6.9, 41], "at_400_°C_where_the_cycles_give_no_growth": {"left_on_each_nm2": {"O*": 13, "MoO2*": 5.3, "Mo*": 0.56}, "most_limiting_step": "MoO2* → MoO* + O*, in the dose and purge of MoO2I2. Its barrier on the bare face is 1.25 eV. Made ten times faster both ways, it raises the growth a few cycles later from 0.00043 to 0.003, the most of 2 tried that pile up no residue. Over the last 20 of 200 more cycles the mean growth is 0.0025 with that haste, and 0.00042 without."}}, "optB88-vdW": {"outcomes": {"50 to 200 °C": "no growth of Mo, with solid MoO2 favoured", "225 to 600 °C": "no growth of Mo, with solid MoO2 favoured; the precursor by itself deposits more if its residues can form MoO2", "625 to 650 °C": "no growth of Mo, with solid MoO2 favoured"}, "°C": [100, 150, 200, 250, 300, 350, 400], "Mo in a cycle": [0, 0, 0, 0, 0, 0, 0], "Mo from the precursor alone": [0, 0, 0.015, 0, 0, 0, 0], "the same if its residues can form solids": [0, 0, 0.029, 0.65, 3.8, 29, 180], "at_400_°C_where_the_cycles_give_no_growth": {"left_on_each_nm2": {"O*": 14, "MoO2*": 5.0, "Mo*": 1.2}}}, "RPBE": {"outcomes": {"50 to 325 °C": "no growth of Mo, with solid Mo4O11 favoured", "350 to 375 °C": "etching, with solid Mo4O11 favoured", "400 to 650 °C": "etching"}, "°C": [100, 150, 200, 250, 300, 350, 400], "Mo in a cycle": [0, 0, 0, 0, -0.0096, -0.93, -4.2], "Mo from the precursor alone": [0, 0, 0, 0, 0, -0.012, -0.069], "still_changing_in_the_last_cycle": "325 °C", "where_the_layer_swings_from_cycle_to_cycle_so_that_the_last_ones'_mean_is_given": "350 °C", "at_325_°C_where_the_cycles_give_no_growth": {"left_on_each_nm2": {"O*": 12, "MoO2*": 5.3, "Mo*": 1.3}}}, "rev-vdW-DF2, if every adsorbate crowds every other": {"50 to 225 °C": "no growth of Mo, with solid MoO2 favoured", "250 to 625 °C": "no growth of Mo, with solid MoO2 favoured; the precursor by itself deposits more if its residues can form MoO2", "650 °C": "etching, with solid MoO2 favoured; the precursor by itself deposits more if its residues can form MoO2"}, "rev-vdW-DF2, if a metal atom can join or leave the film with one halogen, as at a kink": {"50 to 225 °C": "no growth of Mo, with solid MoO2 favoured", "250 to 625 °C": "no growth of Mo, with solid MoO2 favoured; the precursor by itself deposits more if its residues can form MoO2", "650 °C": "etching, with solid MoO2 favoured; the precursor by itself deposits more if its residues can form MoO2"}}, "one_simulated_cycle": {"about": "Cycle 100 of rev-vdW-DF2's simulation at 400 °C, on each nm². Only the largest amounts are given.", "doses": [{"dose": "MoO2I2", "gases_given_off_less_taken_up": {"O2(g)": 0.017}, "left_after_its_purge": {"O*": 11, "MoO2*": 6.2, "Mo*": 0.97}}, {"dose": "O2", "gases_given_off_less_taken_up": {"O2(g)": -0.017}, "left_after_its_purge": {"O*": 11, "MoO2*": 6.2, "Mo*": 0.97}}]}, "simulated_window_up_to_400_°C": {"rev-vdW-DF2": "none", "r²SCAN+rVV10": "none", "optB88-vdW": "none", "RPBE": "none", "agreement": "No functional has one.", "rev-vdW-DF2, if every adsorbate crowds every other": "none", "rev-vdW-DF2, if a metal atom can join or leave the film with one halogen, as at a kink": "none"}}